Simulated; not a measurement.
{"formula": "KMo3S3", "space_group": "P6_3/m", "property": "band gap", "method": {"name": "HSE06, without phonons or spin–orbit coupling", "program": "dft", "known_error": "In our tests HSE06 closed several narrow gaps, of up to 0.3 eV, and an optical one of 0.75 eV. A zero can also be false where the real crystal has a lower symmetry."}, "notes": ["The calculation keeps the crystal's symmetry, so it could miss a gap that needs orbitals or charges to order, or atoms to pair."], "caution": "The crystal's structure or ground state is in some doubt; see the notes after the results.", "structure": {"cell": {"a": 8.861, "c": 4.419}, "sites": [["K", "2c", "1/3", "2/3", 0.25], ["Mo", "6h", 0.0328, 0.1857, 0.25], ["S", "6h", 0.3527, 0.2886, 0.25]], "relaxed_in": "r²SCAN", "starting_structure": "a calculated one from the Materials Project"}, "values": {"band_gap_eV": 0.0}, "ground_state": {"method": "r²SCAN", "program": "dft", "energy_above_hull_meV_per_atom": 0, "band_gap_eV": 0.0, "magnetic_order": "none"}, "notes_on_the_results": {"notes": ["The valence and conduction bands overlap, by at least 0.03 eV.", "The remaining notes are on the crystal's structure and ground state.", "The ground state's bands, in r²SCAN, touch or overlap only slightly, and that functional can close a real gap."]}, "run_times": {"this_property": ["HSE06 single point with band energies (14 atoms, 54 k-points, bands at 4 k-points): 1.8 min on 16 vCPUs (AMD EPYC).", "HSE06 single point (14 atoms, 54 k-points): 55 s on 16 vCPUs (AMD EPYC).", "Together these used 44 vCPU-minutes."]}}